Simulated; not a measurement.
{"what": "Modifying a surface, as before an etch: O replaced by S, on bare α-quartz SiO₂(0001), closed by siloxane bridges", "coverage": "1 exchange in the cell, which is 0.7 per nm², or 1/7 for each (1×1) cell of the unreconstructed face", "series": "The coverage changes, through 1, 2, 4, 5, 7 and 10 in the cell.", "method": "Plane-wave PAW DFT in our DFT code, with a smooth cutoff centred on 570 eV, a Γ-centred 2×2 mesh, a dipole correction, and Gaussian smearing of 0.02 eV, extrapolated to zero. Slabs and gases were relaxed in r²SCAN+rVV10. RPBE, rev-vdW-DF2 and HSE06 are single points on the r²SCAN+rVV10 structures and lattice, and of those only rev-vdW-DF2 has dispersion. The cell keeps the untreated lattice, so a modified layer can be strained. Energies have no zero-point, thermal or spin–orbit terms, and none is a barrier. Each slab's energy had a search for lower electronic states, spin-polarised ones included (a lighter one in HSE06). Each gas is the lowest of a few shapes, in each functional's own lowest spin, which needn't be the measured ground state.", "starting_surface": "H₁₄O₇₇Si₃₅, over 143.6 Å². The slab was cut from the bulk crystal, with five planes of Si. Its lowest layers are held at the bulk's places, and their cut bonds are capped with OH. Its top was annealed with the learned potential PET-MAD-S 1.6, and r²SCAN+rVV10 then chose among several forms. Its highest filled level lies at its back.", "search": "Basin hopping with short anneals, on the learned potentials PET-MAD-XS and PET-MAD-S (1.6), which have no spin, tried 5,010 structures, with the added atoms on the surface, in its bonds and beneath it. The surface's own atoms could move, but none was added or lost beyond the exchange, which fixes only the net composition. A structure didn't count if a molecule had come off, if two like added atoms had bonded, if one lay among the held atoms, or if it stood over 6 Å above the starting top. DFT calculated 6 of them and relaxed 4, with PET-MAD-S choosing the optimiser's steps. The lowest in this cell needn't be the real surface's form, nor one that it can reach.", "known_errors": "This surface's values haven't been checked against measurements. On elemental metals, r²SCAN+rVV10 overbound 14 measured adatoms by a mean 12% of their bonds (0.41 eV), and RPBE erred by 5%. Against nine measured enthalpies of reactions among main-group gases, the bare electronic energies were off by a mean 2% (0.16 eV) in r²SCAN+rVV10, 8% in RPBE, 5% in rev-vdW-DF2 and 2% in HSE06. Against four of tungsten's fluorides, which also lack spin–orbit coupling, r²SCAN+rVV10 overbound by a mean 7% (0.9 eV). Removal energies haven't been checked against measurements, and aren't etch rates. They can jump by several eV between coverages, with how well the hole heals. Of about 1,600 whose remaining atoms another calculation also reached, a fifth were over 10% lower with the rest in its lowest known form. RPBE's removal energies can be far below the others'. In one test each on Si, TiN and HfO₂, relaxing the slabs in RPBE at its own volume raised them by 1, 5 and 19% (up to 0.65 eV), which closed under a fifth of that difference. A second search, twice as hard and from another seed, ended over 0.05 eV a cell above or below the first in 3 of 78 plain overlayers, and in 33 of 76 rebuilt layers. Those 33 differed by a median 3% of the mean reaction energy (0.04 eV), and four by over 10%. On the same structures and one k-point, VASP differed from our DFT code by a mean 0.7% in both 173 reaction energies (0.01 eV) and 100 removal energies (0.03 eV).", "lowest_structure_in_r²SCAN+rVV10": "The added atoms lie on the surface, and break none of its back bonds.", "reaction_energies_eV (negative is downhill)": [{"reaction": "O(surface) + H₂S(g) → S(surface) + H₂O(g)", "mean_from_the_starting_surface": {"r²SCAN+rVV10": 1.67, "RPBE": 1.64, "rev-vdW-DF2": 1.56, "HSE06": 1.67}, "methods_on_its_sign": "they agree"}, {"reaction": "O(surface) + 1/2 S₂(g) → S(surface) + 1/2 O₂(g)", "mean_from_the_starting_surface": {"r²SCAN+rVV10": 3.33, "RPBE": 3.24, "rev-vdW-DF2": 3.22, "HSE06": 3.34}, "methods_on_its_sign": "they agree"}], "the_modified_layer": {"about": "All in r²SCAN+rVV10, as means over each group. For the surface's own atoms, two numbers are the values before and after the modification. Bonds are judged by distance. A back bond joins two of the starting surface's atoms, other than H and terminal groups, and counts as broken once it's 25% longer or another atom has gone into it. ICOHP (more negative for a stronger covalent bond, and not a bond energy) and the bond order ICOBI come from our DFT code's own, still provisional projection, and compare only between bonds of the same elements. Bader's charges are left out where their basins are in doubt. Löwdin's depend on the projection, and show only trends.", "added_atoms": [{"atoms": "1 S, bonded to 2 Si", "height_over_those_Å": 1.19, "Bader_charge_e": -1.44, "Löwdin_charge_e": -0.27, "S–Si": {"length_Å": 2.076, "ICOHP_eV": -7.64, "ICOBI": 0.94}}], "lowest_and_highest_added_atom_over_the_starting_top_Å": [0.61, 0.61], "mean_distance_to_the_nearest_like_added_atom_Å": {"S": 12.88}, "the_surface's_atoms": [{"atoms": "2 Si, bonded to 1 S of the added atoms", "rise_Å": 0.06, "Bader_charge_e": [3.35, 3.23], "change_of_Löwdin_charge_e": -0.25, "back_bonds_an_atom": {"before": 4.0, "kept": 3.0, "lost_in_the_exchange": 1.0}, "kept_back_bonds": {"to": "O", "length_Å": [1.612, 1.618], "ICOHP_eV": [-9.06, -8.76], "ICOBI": [0.753, 0.745]}}], "broken_back_bonds_in_the_cell": 0}, "levels_eV": {"about": "The edges are the highest filled and lowest empty levels on the mesh, from the vacuum over the top face. The whole slab's are often states of its untreated back, so the upper half's take only levels with a third or more of their weight above about the starting slab's middle, and can jump by 1 eV or more as a level crosses that share. They are a thin slab's, which may be surface states, and aren't the bulk's ionisation energy or electron affinity.", "edges": {"r²SCAN+rVV10": {"before": {"whole_slab": [-8.75, -2.26], "upper_half": [-8.84, -1.56]}, "after": {"whole_slab": [-7.52, -2.22], "upper_half": [-7.52, -1.5]}}, "HSE06": {"before": {"whole_slab": [-9.69, -1.99], "upper_half": [-9.74, -1.36]}, "after": {"whole_slab": [-8.1, -1.95], "upper_half": [-8.1, -1.31]}}}, "rise_of_the_vacuum_level_over_the_held_atoms'_potential": {"r²SCAN+rVV10": -0.02, "RPBE": -0.02, "rev-vdW-DF2": -0.03, "HSE06": -0.03}}, "other_structures": {"others_that_r²SCAN+rVV10_relaxed_to_within_0.01_to_0.2_eV_a_cell": 2, "some_with_other_sites_or_bonds (which needn't be the next lowest)": [{"r²SCAN+rVV10_energy_above_this_one_eV_a_cell": 0.32, "added_atoms": "1 S bonded to 2 Si, with at least one of those over 0.6 Å above it. Broken bonds of the surface's own: 0."}]}, "structure": {"about": "Relaxed in r²SCAN+rVV10, in Cartesian Å, and without its 63 deepest atoms.", "cell": [[12.878, 0.0, 0.0], [-6.439, 11.153, 0.0], [0.0, 0.0, 27.0]], "added": ["S 5.39 5.70 10.55"], "others": ["O 4.55 10.07 9.97", "O 1.78 2.15 9.94", "O 10.07 3.78 9.93", "O 6.40 0.61 9.92", "O 0.80 7.00 9.89", "O -3.70 8.64 9.89", "O 1.93 10.05 9.87", "O 7.48 3.68 9.86", "O -0.84 2.08 9.86", "O 3.78 0.47 9.85", "O 6.58 8.44 9.85", "O -1.79 6.87 9.82", "O 2.65 5.19 9.75", "O -5.87 11.01 9.72", "O 3.28 7.80 9.71", "O 4.24 3.05 9.70", "O -0.34 4.66 9.70", "O 8.90 1.47 9.68", "O -1.20 9.44 9.68", "O 8.13 6.26 9.61", "Si 7.00 5.14 9.37", "Si 4.09 4.61 9.34", "Si 6.00 9.84 9.31", "Si 3.26 9.36 9.31", "Si 3.23 1.88 9.30", "Si -1.36 3.49 9.30", "Si 0.50 1.41 9.30", "Si 7.86 0.31 9.29", "Si -1.30 11.00 9.29", "Si 8.81 3.02 9.28", "Si -2.25 8.31 9.27", "Si 2.24 6.67 9.27", "Si -0.45 6.20 9.27", "Si 7.94 7.83 9.25", "O 6.75 5.05 7.77", "O 4.23 4.79 7.72", "O 5.86 9.78 7.70", "O 3.31 9.54 7.69", "O 3.10 1.81 7.69", "O -1.49 3.41 7.68", "O 7.72 0.23 7.68", "O 0.54 1.57 7.67", "O 5.16 0.01 7.66", "O 8.83 3.19 7.66", "O -2.38 8.23 7.66", "O 2.15 6.65 7.65", "O -0.41 6.34 7.64", "O 7.94 8.01 7.63", "Si 5.54 4.68 6.76", "Si 4.62 9.44 6.73", "Si 1.85 1.47 6.72", "Si 0.04 11.04 6.71", "Si 10.14 3.08 6.71", "Si 0.91 6.26 6.70", "Si -3.63 7.87 6.69", "O 5.57 3.18 6.14", "O 0.04 9.54 6.14", "O -3.64 6.36 6.13", "O -4.57 11.12 6.13", "O 0.95 4.75 6.13", "O 10.14 1.58 6.13", "O 4.62 7.95 6.12"]}, "run_times": ["r²SCAN+rVV10 relaxation of the starting surface in our DFT code, with other functionals' single points (126 atoms): 661 s on 16 vCPUs (AMD EPYC).", "r²SCAN+rVV10 relaxations of a gas in our DFT code, with other functionals' single points, 4 runs (2 to 3 atoms): 143 to 800 s each on 8 vCPUs (AMD EPYC).", "relaxations with the treatment undone, on the learned potential PET-MAD-S (1.6): 197 s on 16 vCPUs (Intel Xeon 6975P-C).", "HSE06 single points in our DFT code, from r²SCAN+rVV10's states (126 atoms): 1,270 s on 32 vCPUs (Intel Xeon).", "basin hopping on the learned potentials PET-MAD-XS and PET-MAD-S (1.6), 2 runs (126 atoms): 1,289 to 1,306 s each on 16 vCPUs (Intel Xeon).", "r²SCAN+rVV10 relaxations of a coverage's candidates in our DFT code, with other functionals' single points (126 atoms): 966 s on 16 vCPUs (AMD EPYC).", "HSE06 single points in our DFT code, from r²SCAN+rVV10's states (126 atoms): 34 s on one H100."]}